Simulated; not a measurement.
{"formula": "Ta3Ni20B6", "space_group": "Fm-3m", "property": "dilute substitutional solute", "of": {"solute": "Si"}, "method": {"name": "r²SCAN supercell, relaxed in a fixed cell and corrected for its strain", "program": "dft", "known_error": "In pure non-magnetic metals, plain r²SCAN missed 22 measured heats of solution by 0.13 eV on average and up to 0.5, 32 changes of volume by 0.6 Å³ and up to 3.8, with transition metals' the worst, and 18 bindings with a vacancy by 0.07 eV and up to 0.2, and all three heats at saturation were 0.3 to 0.7 eV too high; no compound was checked."}, "notes": ["One atom of Si took the place of one of Ta or B or Ni in a supercell of 116 atoms that repeats every 10.5 Å, and the atoms were relaxed in the fixed cell. Each of five unlike sites was calculated.", "An element's sites are numbered in the order in which the structure lists them.", "The values leave out spin–orbit coupling."], "structure": {"cell": {"a": 10.493}, "sites": [["Ta", "4a", 0, 0, 0], ["Ta", "8c", 0.25, 0.25, 0.25], ["Ni", "32f", 0.3842, 0.3842, 0.3842], ["Ni", "48h", 0, 0.1717, 0.1717], ["B", "24e", 0.2673, 0, 0]], "relaxed_in": "r²SCAN", "starting_structure": "a calculated one from the Materials Project"}, "values": {"replaces": "Ta", "site": ["Ta", "8c", 0.25, 0.25, 0.25], "heat_of_solution_from_its_element_eV": -1.12, "chemical_potential_of_the_replaced_atom_for_that_heat_from_its_element_eV": -1.67, "heat_of_solution_at_saturation_eV": 0.34, "change_of_volume_Å3_per_solute_atom": -3.7}, "ground_state": {"method": "r²SCAN", "program": "dft", "energy_above_hull_meV_per_atom": 0, "magnetic_order": "none"}, "notes_on_the_results": {"notes": ["Its heat of solution on Ta2 is −1.12 eV, counted from Si (space group Fd-3m), so dissolving it gives off heat. That is for the growth of the host that favours the solute most, with a chemical potential, counted from the element at 0 K, of −1.67 eV for Ta, in equilibrium with solid Ta₂Ni₂₁B₆ from the Materials Project and solid Ni₃B from the Materials Project. The heat would be −1.05 eV on Ta1, −0.92 eV on B, −0.42 eV on Ni2 and 0.19 eV on Ni1, in the growth that favours each. So those differences needn't be site preferences. The Si prefers the site of Ta2 to that of B by 0.66 eV where the host is grown poorest in Ta, the site of B to that of Ta2 by 0.11 eV where it is poorest in B, and the site of Ta2 to that of Ni2 by 0.50 eV where it is poorest in Ni. At saturation the heat on Ta2 is 0.34 eV, with chemical potentials, counted from the elements at 0 K, of −1.46 eV for Si and −1.66 eV for Ta, in equilibrium with solid Ni₃B from the Materials Project, solid Ni₂B from the Materials Project and solid Ni₆Si₂B from the Materials Project. The higher the heat at saturation, the less dissolves.", "With the Si on Ta2, relaxing moves the nearest atoms: 16 Ni by between 0.14 Å inwards and 0.02 Å outwards. The Si stays on the site, and as nearest neighbours has 16 Ni at 2.30 to 2.89 Å. By the cell's stress and the host's bulk modulus, each atom of Si would shrink the crystal by 3.7 Å³, or 37% of a mean atom's volume. This state has no moments, and no run started with one on the solute.", "On Ta1 the Si would change the volume by −4.9 Å³, and has 12 Ni at 2.49 Å and 6 B at 2.87 Å. On B it would change the volume by +8.3 Å³, and has 8 Ni at 2.18 to 2.22 Å. On Ni2 it would change the volume by +1.6 Å³, and has 9 Ni at 2.20 to 2.59 Å and 2 B at 2.21 Å. On Ni1 it would change the volume by +2.0 Å³, and has 3 B at 2.26 Å, 9 Ni at 2.39 to 2.56 Å and 1 Ta at 2.54 Å.", "No site between the atoms was calculated. Each cell was relaxed again after the Si had been pushed 0.3 Å off its place, so that no symmetry could hold it. That gained no more than 0.02 eV. A lower form may still have been missed. Zero-point motion and the entropy of vibrations are left out."]}, "run_times": {"this_property": ["Choice of a supercell, 2 runs: 1 s each on 16 vCPUs (AMD EPYC).", "r²SCAN single point, 13 runs: from 10 s (29 atoms, 8×8×8 k-mesh) to 8.2 min (116 atoms, 128 k-points) on 16 vCPUs, summing to 34 min.", "r²SCAN relaxation in a fixed cell, 15 runs (116 atoms, 3×3×3 k-mesh): from 44 s to 7.2 min (both of those: 5 steps) on 16 vCPUs, summing to 46 min.", "Together these used 21 vCPU-hours.", "Its runs, timed or not, include those on the perfect crystal, but not any shared ones behind its elements' energies and its competing phases."]}}